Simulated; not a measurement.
{"formula": "Bi4Ge3O12", "space_group": "I-43d", "property": "the gap and the moments in a hybrid functional", "method": {"name": "a hybrid functional, starting from the crystal as relaxed in r²SCAN", "program": "dft", "settings": {"hybrid": "PBE0"}, "run_in": "PBE0", "as_run": ["The DFT code calculated the crystal as relaxed in r²SCAN, with no atom moved, in PBE0, which has 25% exact exchange at every range, with the rest of exchange and correlation from PBE."], "in_general": "Bands and any moments are made self-consistent in the hybrid from the ground state's magnetic order, with atoms held and without spin–orbit coupling. The less a crystal screens, the more exact exchange it needs. In our tests against 125 nonmagnetic solids' measured gaps, HSE06 was mostly nearer where PBE0 gave under 5 eV, which averaged 0.5 too wide. PBE0 was nearer above. Beyond 6.5 eV both fell short. The DFT code gives the levels and the moments, and our own scripts find the band edges among them.", "caveats": ["Spin–orbit coupling, which is left out, may narrow this gap. In our tests on 266 insulators with bismuth, pooled over methods from PBE and r²SCAN to hybrids and G₀W₀, it took 0.45 eV off the gap in the median, and up to 1.7."]}, "notes": ["The DFT code calculated the crystal as relaxed in r²SCAN, with no atom moved, in PBE0, which has 25% exact exchange at every range, with the rest of exchange and correlation from PBE."], "values": {"band_gap_by_PBE0_in_eV": 5.67}, "structure": {"cell": {"a": 10.543}, "sites": [["Bi", "16c", 0.0865, 0.0865, 0.0865], ["Ge", "12a", 0.375, 0, 0.25], ["O", "48e", 0.0383, 0.1238, 0.6804]], "relaxed_in": "r²SCAN", "starting_structure": "a measured one from the Crystallography Open Database"}, "notes_on_the_results": {"notes": ["Band gap (PBE0): 5.67 eV, indirect, from H to a point near k = (0.73, 0.07, 0). At their nearest, the two edges' k-points lie 0.16 Å⁻¹ apart. The least direct gap is 5.71 eV, at a point near k = (0.8, 0, 0). Spin–orbit coupling, which is left out, may narrow this gap. In our tests on 266 insulators with bismuth, pooled over methods from PBE and r²SCAN to hybrids and G₀W₀, it took 0.45 eV off the gap in the median, and up to 1.7. r²SCAN's own gap is 4.18 eV, and its least direct gap is 4.21 eV. Here k is in the reciprocal axes of the conventional cell."]}, "run_times": {"this_calculation": ["PBE0 single point with band energies (38 atoms, 2×2×2 k-mesh, bands at 3 k-points): 3.1 min on 16 vCPUs (Intel Xeon)."]}}